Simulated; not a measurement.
{"subject": "Segregation of Sb to the coincidence interface of Cu(111) with Ti-terminated TiN(111)", "series": ["Guests at the coincidence interface of Cu(111) with Ti-terminated TiN(111), in which the guest changes", "Sb at the interfaces of Cu (fcc), in which the other material or the faces that meet changes"], "method": "Plane-wave PAW r²SCAN, at a cutoff of 510 eV, with no spin–orbit coupling, zero-point energy or entropy. The periodic cell has 147 sites and one guest for every 0.66 nm² of the interface, 8.8 Å from its images. Its size is fixed, and its second interface, whose atoms are held, is 14.7 Å away across the Cu. The learned potential PET-MAD proposed forms at the interface from 19 starts. r²SCAN relaxed 6 of those forms, mostly the likeliest to be lowest. The perfect crystal, in a cell of 108 sites, was searched likewise. The starts had the guest both on sites and in holes, and an atom that it replaces goes to the perfect crystal. A guest beside a vacancy wasn't tried, and a large one may lie lower there. Nor was it tried on the sites of the TiN or inside that, where it may lie lower. Relaxations ran to 0.015 eV/Å, looser than the program's default, on 6 k-points with a Gaussian smearing of 0.25 eV. Each energy is a single point on 35 k-points, at a smearing of 0.15 eV, with a search for lower electronic states, extrapolated to no smearing. In those the program solves a few k-points and interpolates to the rest, which isn't its default, and the search's trials take a coarser mesh. The other cells' meshes are about as dense. The other methods are such single points on r²SCAN's lowest structures, scaled to their own volume of Cu: PBEsol (480 eV, lengths × 0.9964) and RPBE (480 eV, lengths × 1.0269). Neighbours are an element's atoms up to 1.25 times as far as its nearest. A Bader charge is left out where the program warned that the basins are ill-defined. A segregation energy is a form's energy less that of the guest's lowest form in the perfect crystal, so a negative one means that the interface binds it. Whether the guest would dissolve or precipitate isn't tested.", "known_errors": "In our tests on 6 cases at interfaces, twice the area moved the lowest segregation energy by 0.04 eV on average (8% of the mean size, and at most 0.11 eV), and the change in the work of separation by 0.07 eV on average (8% of the mean size, and at most 0.18 eV). Harder searches on other potentials found a form over 0.05 eV lower, in the bulk or at the interface, in none of 20 random cases, and on the faces in 4 of 20. None of those tests had a compound wire or SiO2. ", "lab_check": "Too few measurements could be compared to pass or fail our segregation energies at interfaces. Against the only one, a loosely measured enthalpy at Al's interface with Al₂O₃, r²SCAN bound the guest too weakly, by 57% of the measured size.", "clean_interface": {"method": "r²SCAN", "surface_cells_of_wire_and_partner": [4, 3], "angle_between_their_shortest_lattice_vectors_deg": 30.0, "wire_strain_percent": 0, "partner_principal_strains_percent": [-2.4, -2.4], "wire_thickness_A": 14.7, "partner_thickness_A": 9.6, "wire_atoms_in_a_full_layer": 12, "wire_atoms_added_at_the_interface": 0, "wires_outer_layers": [{"atoms": 12, "spacing_from_the_partners_first_layer_A": 2.27}], "pairs_across_the_interface": {"Cu-N": {"shortest_A": 3.52}, "Cu-Ti": {"shortest_A": 2.5, "within_3.5_A": {"pairs_per_nm2": 54.2, "mean_A": 2.87}}}, "work_of_separation_J_m2": 3.65, "work_of_parting_one_layer_within_the_wire_J_m2": 3.0, "found_by": "learned potentials' searches over translations and the number of the wire's atoms, with the lowest forms relaxed in r²SCAN. The orientation and termination were chosen, and the interface was kept sharp."}, "in_the_perfect_crystal": [{"form": "in place of Cu", "r²SCAN": {"site_without_the_guest": {"neighbours": "12 Cu at a mean 2.53 Å", "Voronoi_volume_A3": 11.4}, "guest_to_neighbours_A": {"Cu": [2.62, 2.62, 2.62, 2.62, 2.62, 2.62, 2.62, 2.62, 2.62, 2.62, 2.62, 2.62]}, "guest_Voronoi_volume_A3": 12.7, "largest_move_of_the_host_A": 0.09, "guest_Bader_charge_e": 0.08}}], "at_the_interface": [{"form": "in place of Cu, 1.1 Å from the plane", "such_places_per_nm2": 4.52, "r²SCAN": {"site_without_the_guest": {"neighbours": "9 Cu at a mean 2.55 Å and 3 Ti at a mean 2.75 Å", "Voronoi_volume_A3": 12.3}, "guest_to_neighbours_A": {"Cu": [2.51, 2.51, 2.52, 2.67, 2.67, 2.67, 2.71, 2.71, 2.71], "Ti": [2.82, 2.83, 2.83]}, "guest_Voronoi_volume_A3": 13.5, "largest_move_of_the_host_A": 0.15, "guest_Bader_charge_e": -0.46, "segregation_energy_eV": -0.52}}, {"form": "in place of Cu, 1.2 Å from the plane (the roomiest site)", "such_places_per_nm2": 13.55, "r²SCAN": {"site_without_the_guest": {"neighbours": "9 Cu at a mean 2.54 Å and 2 Ti at a mean 2.81 Å", "Voronoi_volume_A3": 12.5}, "guest_to_neighbours_A": {"Cu": [2.48, 2.57, 2.63, 2.64, 2.65, 2.66, 2.67, 2.72, 2.72], "Ti": [2.64, 3.02, 3.02]}, "guest_Voronoi_volume_A3": 13.8, "largest_move_of_the_host_A": 0.25, "segregation_energy_eV": -0.45}}, {"form": "in place of Cu, 3.2 Å from the plane", "such_places_per_nm2": 13.55, "r²SCAN": {"site_without_the_guest": {"neighbours": "12 Cu at a mean 2.54 Å", "Voronoi_volume_A3": 11.5}, "guest_to_neighbours_A": {"Cu": [2.57, 2.59, 2.59, 2.61, 2.61, 2.62, 2.62, 2.64, 2.65, 2.66, 2.68, 2.69]}, "guest_Voronoi_volume_A3": 12.8, "largest_move_of_the_host_A": 0.17, "guest_Bader_charge_e": 0.06, "segregation_energy_eV": -0.14}}, {"form": "in place of Cu, 3.2 Å from the plane (the tightest site)", "such_places_per_nm2": 4.52, "r²SCAN": {"site_without_the_guest": {"neighbours": "12 Cu at a mean 2.53 Å", "Voronoi_volume_A3": 11.4}, "guest_to_neighbours_A": {"Cu": [2.58, 2.58, 2.58, 2.63, 2.63, 2.63, 2.64, 2.64, 2.64, 2.64, 2.64, 2.64]}, "guest_Voronoi_volume_A3": 12.7, "largest_move_of_the_host_A": 0.13, "guest_Bader_charge_e": 0.07, "segregation_energy_eV": -0.04}}, {"form": "interstitial, 1.1 Å from the plane", "such_places_per_nm2": 4.52, "r²SCAN": {"nearest_site_of_the_clean_cell_A": 1.46, "guest_to_neighbours_A": {"Cu": [2.45, 2.46, 2.46, 2.46, 2.6, 2.6, 2.61], "Ti": [2.82, 2.82, 2.82]}, "guest_Voronoi_volume_A3": 13.4, "largest_move_of_the_host_A": 1.04, "guest_Bader_charge_e": -0.31, "segregation_energy_eV": 0.69}}, {"form": "interstitial, 1.1 Å from the plane", "such_places_per_nm2": 4.52, "r²SCAN": {"nearest_site_of_the_clean_cell_A": 1.46, "guest_to_neighbours_A": {"Cu": [2.43, 2.44, 2.44, 2.62, 2.62, 2.63, 2.67, 2.67, 2.67], "Ti": [2.85, 2.85, 2.86]}, "guest_Voronoi_volume_A3": 12.9, "largest_move_of_the_host_A": 1.02, "guest_Bader_charge_e": -0.35, "segregation_energy_eV": 0.73}}], "lowest_form": {"segregation_energy_eV": {"r²SCAN": -0.52, "PBEsol": -0.55, "RPBE": -0.56}, "agreement": "The methods agree on the sign. In r²SCAN, PBEsol and RPBE the interface binds the guest. They span 0.04 eV, or 7% of the largest."}, "cohesion": {"method": "The cell is parted between its two materials by 13 Å of vacuum, with a dipole correction, and relaxed. The change in the work of separation is the guest's energy on the faces less that in its lowest form at the interface (Rice and Wang's measure), so a positive one strengthens it and a negative one embrittles it. This is ideal brittle parting, with no plasticity, and it matters only as far as the guest gathers there. r²SCAN relaxed 4 of the potential's forms on the faces. The two materials stay joined at the cell's second interface.", "lab_check": "This sort missed its lab check, of the sign of a guest's effect on adhesion. With the guest in the lowest form that counted on either face, r²SCAN (in some cases r²SCAN+rVV10) had the right sign in 12 of 13 cases where it lowers a measured adhesion, and in 6 of 11 where it raises one (3 of 11 before we found values on oxides' faces unsound, and stopped counting them). With the guest kept on the wire's face those were 9 of 13 and 9 of 11. Most of the measurements are loose, and a bare face can be far more reactive than a real one.", "doubts": ["Some of these results are doubtful; see the notes after them."], "with_the_guest_on_the_face_of_the_wire": {"form": "in place of Cu, 0.7 Å beyond the outermost plane of the face of Cu", "r²SCAN": {"site_without_the_guest": {"neighbours": "9 Cu at a mean 2.52 Å"}, "guest_off_that_site_A": 0.68, "guest_to_neighbours_A": {"Cu": [2.65, 2.65, 2.65, 2.65, 2.65, 2.65, 3.04, 3.04, 3.04]}, "largest_move_of_the_host_A": 0.06, "guest_Bader_charge_e": -0.05, "change_in_work_function_eV": -0.16, "segregation_energy_eV": -1.94}, "change_in_work_of_separation_eV_per_guest": {"r²SCAN": -1.42, "PBEsol": -1.25, "RPBE": -0.97}, "at_this_coverage": {"r²SCAN": {"J_m2": -0.34, "percent_of_the_clean_work": -9.4}}, "agreement": "The methods agree on the sign. In r²SCAN, PBEsol and RPBE it lowers the work of this parting, which isn't the easiest. They span 0.45 eV, or 32% of the largest."}, "with_the_guest_on_the_face_of_the_other_material": {"form": "added, 2.2 Å beyond the outermost plane of the face of TiN", "r²SCAN": {"guest_to_neighbours_A": {"Ti": [2.69, 2.7, 3.08], "N": [3.56, 3.9, 3.9]}, "largest_move_of_the_host_A": 0.05, "guest_Bader_charge_e": -1.05, "change_in_work_function_eV": 0.22, "segregation_energy_eV": -2.64}, "change_in_work_of_separation_eV_per_guest": {"r²SCAN": -2.12, "PBEsol": -1.83, "RPBE": -1.84}, "at_this_coverage": {"r²SCAN": {"J_m2": -0.51, "percent_of_the_clean_work": -14.0}}, "agreement": "The methods agree on the sign. In r²SCAN, PBEsol and RPBE it lowers the work of separation of the interface. They span 0.29 eV, or 14% of the largest."}, "notes_on_the_results": {"doubts": ["In r²SCAN, PBEsol and RPBE, on the faces, the cell without the guest is magnetic, and the guest can change its moments.", "The clean Cu parts more easily within itself, so this isn't where the joint would break, and its own atoms may also gain by staying on the other face."]}}, "structure": {"about": "The lowest form at the interface, relaxed in r²SCAN, in Å, from the guest outwards. The interface is normal to z.", "cell": [[7.585, 4.379, 0.0], [-7.585, 4.379, 0.0], [0.0, 0.0, 24.258]], "atoms": "Sb 0.00 0.00 0.00; Cu -2.51 0.03 -0.09; Cu 1.25 -2.18 -0.10; Cu 1.28 2.17 -0.10; Cu -0.02 -1.49 -2.21; Cu -1.28 0.77 -2.21; Cu 1.31 0.73 -2.22; Cu 2.71 0.00 -0.04; Cu -1.35 -2.34 -0.05; Cu -1.34 2.36 -0.05; Ti 1.65 -0.01 2.28; Ti -0.86 1.44 2.28; Ti -0.86 -1.45 2.28; Cu -2.54 -1.46 -2.17; Cu 2.54 -1.46 -2.17; Cu 0.00 2.93 -2.17; N 0.83 1.46 3.41; N 0.83 -1.47 3.41; N -1.72 -0.01 3.41; Ti 1.68 2.95 2.26; Ti 1.69 -2.96 2.26; Ti -3.43 -0.01 2.26; Cu -3.84 -2.07 -0.07; Cu -3.86 2.09 -0.08; Cu -3.80 0.71 -2.16; Cu 3.82 0.76 -2.14; Cu 1.26 -0.73 -4.24; Cu -1.27 -0.72 -4.24; Cu 0.00 1.46 -4.24; Ti -0.02 0.00 4.65; N 3.35 0.00 3.41; N -1.71 2.92 3.41; N -1.71 -2.93 3.41; Ti 4.21 1.43 2.23; Ti 4.21 -1.44 2.23; Cu 5.05 0.00 0.03; Cu -5.06 0.00 0.04; Cu -0.01 -2.93 -4.22; Cu 2.54 1.47 -4.22; Cu -2.54 1.47 -4.22; Ti 2.51 1.46 4.63; Ti 2.51 -1.47 4.63; Ti -0.02 2.92 4.63; Ti -0.02 -2.92 4.63; Ti -2.55 1.45 4.63; Ti -2.55 -1.46 4.63; N -4.23 1.47 3.40; N -4.23 -1.48 3.40; Cu 5.02 -1.44 -2.14; Cu -5.07 -1.44 -2.16; Cu 3.78 -0.71 -4.21; Cu -2.52 -2.92 -4.21; Cu -1.27 3.64 -4.21; Cu 2.52 -2.92 -4.22; Cu -3.80 -0.73 -4.22; N 1.67 0.00 5.90; N -0.86 1.46 5.90; N -0.86 -1.46 5.90; Cu -0.01 0.00 -6.29; Cu -6.30 0.74 -2.16; Cu 6.33 0.69 -2.14; Cu 2.52 0.00 -6.28; Cu 1.25 -2.19 -6.28; Cu 1.26 2.19 -6.28; Cu -1.27 -2.19 -6.28; Cu -1.28 2.19 -6.28; Cu -2.54 0.00 -6.28; N 1.67 2.92 5.90; N 1.67 -2.92 5.90; N -3.39 0.00 5.90; Ti 5.04 0.00 4.63; Ti -5.08 0.00 4.64; Ti 6.70 0.00 2.23; Ti 0.83 1.46 7.17; Ti 0.83 -1.47 7.17; Ti -1.71 0.00 7.17; N 4.19 1.46 5.90; N 4.20 -1.46 5.90; Cu -7.46 -0.01 -0.07; N -6.77 0.00 3.41; Cu -6.32 -0.73 -4.22; Cu 3.78 -2.18 -6.27; Cu -0.01 4.37 -6.27; Cu -3.80 -2.19 -6.27; Ti 3.35 0.00 7.16; Ti -1.70 2.91 7.17; Ti -1.70 -2.92 7.16; Cu 5.05 0.00 -6.27; Cu -5.07 0.00 -6.28; N -0.02 0.00 8.36; Ti -4.23 1.46 7.16; Ti -4.23 -1.47 7.17; Cu 1.25 0.73 -8.33; Cu -0.01 -1.46 -8.33; Cu -1.28 0.73 -8.33; Cu 2.51 -1.46 -8.33; Cu -0.01 2.92 -8.33; Cu -2.54 -1.46 -8.33; N 2.51 -1.46 8.40; N 2.51 1.46 8.40; N -0.02 2.92 8.40; N -0.02 -2.92 8.40; N -2.55 -1.46 8.40; N -2.55 1.46 8.40; N 6.72 0.00 5.90; Cu 3.78 0.73 -8.32; Cu 2.52 2.92 -8.33; Cu 1.24 -3.66 -8.32; Cu -3.81 0.74 -8.33; Ti 1.63 0.00 9.54; Ti -0.85 1.43 9.54; Ti -0.85 -1.43 9.54; N 5.04 0.00 8.36; N -5.08 0.00 8.36; Cu 5.05 -1.46 -8.32; Ti -6.77 0.00 7.16; Ti 1.68 2.94 9.54; Ti 1.68 -2.95 9.54; Ti -3.42 0.00 9.54; Cu 6.31 0.73 -8.32; Cu 1.26 -0.70 -10.38; Cu -0.05 1.45 -10.38; Cu -1.26 -0.75 -10.38; Ti 4.21 1.43 9.54; Ti 4.21 -1.43 9.54; Cu 2.51 1.46 -10.38; Cu -0.02 -2.92 -10.38; Cu -2.54 1.46 -10.38; Cu 2.48 -2.93 -10.38; Cu 1.27 3.63 -10.38; Cu -3.80 -0.70 -10.38; Cu 3.80 -0.75 -10.38; Cu 5.01 1.45 -10.38; Ti 6.69 0.00 9.54; Cu -0.02 0.00 11.75; Cu 1.18 2.07 11.82; Cu 1.17 -2.08 11.82; Cu -2.41 0.00 11.82; Cu 2.64 0.00 11.82; Cu -1.35 2.30 11.82; Cu -1.35 -2.31 11.82; Cu 6.31 -0.70 -10.38; Cu -3.88 2.07 11.82; Cu -3.88 -2.08 11.82; Cu 5.04 0.00 11.75; Cu -5.08 0.00 11.75; Cu -7.47 0.00 11.82"}, "run_times": ["relaxations with the learned potential PET-MAD, which propose the guest's sites, 3 runs (108 to 147 atoms): 138 to 218 s each on 16 vCPUs (AMD EPYC).", "r²SCAN relaxation, 14 runs (108 to 148 atoms): 95 to 1,174 s each on 8 vCPUs (AMD EPYC, AMD EPYC 9755).", "r²SCAN single point, with a search for lower electronic states, in the DFT code, 4 runs (108 to 147 atoms): 36 to 212 s each on one H200.", "PBEsol stresses of the perfect crystal, for its lattice, in the DFT code (1 atoms): 4 s on 16 vCPUs (AMD EPYC).", "PBEsol single point, with a search for lower electronic states, in the DFT code (108 atoms): 352 s on 16 vCPUs (AMD EPYC).", "PBEsol single point, with a search for lower electronic states, in the DFT code, 3 runs (108 to 147 atoms): 22 to 71 s each on one H200.", "RPBE stresses of the perfect crystal, for its lattice, in the DFT code (1 atoms): 5 s on 16 vCPUs (AMD EPYC).", "RPBE single point, with a search for lower electronic states, in the DFT code (108 atoms): 420 s on 16 vCPUs (Intel Xeon).", "RPBE single point, with a search for lower electronic states, in the DFT code, 4 runs (108 to 148 atoms): 30 to 105 s each on one H100.", "r²SCAN single point, with a search for lower electronic states, in the DFT code, 6 runs (147 to 148 atoms): 935 to 2,570 s each on 16 vCPUs (AMD EPYC, AMD EPYC 9755, Intel Xeon 6975P-C, Intel Xeon Platinum 8488C).", "PBEsol single point, with a search for lower electronic states, in the DFT code, 3 runs (147 to 148 atoms): 29 to 83 s each on one H100.", "RPBE single point, with a search for lower electronic states, in the DFT code, 2 runs (147 atoms): 28 to 65 s each on one H200.", "r²SCAN relaxation, 6 runs (147 to 148 atoms): 37 to 55 s each on one H100.", "r²SCAN single point, with a search for lower electronic states, in the DFT code, 2 runs (147 to 148 atoms): 154 to 193 s each on one H100."]}